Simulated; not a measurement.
{"formula": "AlCrRhO6", "space_group": "P4_2nm", "property": "magnetocrystalline anisotropy and orbital moments", "method": {"name": "r²SCAN with spin–orbit coupling, by second variation with a local stand-in for r²SCAN's exchange–correlation kernel in the spins' response", "program": "dft", "known_error": "On 20 ferromagnetic metals in our tests, given their measured structures and orders, it had the measured easy direction for 15 and the anisotropy constant within a factor of two for 10, but another order can reverse its sign."}, "notes": ["The finest k-mesh has 1,728 points, with 102 empty bands and a smearing of 0.1 eV.", "An element's sites are numbered as they come in the structure.", "The remaining notes are on the crystal's structure and ground state.", "Without a U, r²SCAN can turn an insulating oxide or halide with moments into a metal.", "r²SCAN can give a metal moments that are too large, or that the real one lacks, and can choose the wrong order."], "caution": "The crystal's structure or ground state is in some doubt; see the notes after the results.", "structure": {"cell": {"a": 4.432, "c": 8.77}, "sites": [["Al", "2a", 0, 0, 0], ["Cr", "2a", 0, 0, 0.3314], ["Rh", "2a", 0, 0, 0.6676], ["O", "4c", 0.19, 0.19, 0.1665], ["O", "4c", 0.1994, 0.1994, 0.8393], ["O", "4c", 0.1976, 0.1976, 0.4933]], "relaxed_in": "r²SCAN", "starting_structure": "a calculated one from the Alexandria database"}, "values": {"anisotropy_constant_MJ_per_m3": null}, "ground_state": {"method": "r²SCAN", "program": "dft", "energy_above_hull_meV_per_atom": 71, "magnetic_order": "ferrimagnetic"}, "notes_on_the_results": {"notes": ["None of the figures below is given as a value, since it is an oxide or a halide that comes out as a metal, which is often false and then spoils the anisotropy.", "Spin–orbit coupling is added to the collinear state by second variation. In r²SCAN the spin moments within atomic spheres are Cr 1.51, Rh −0.61, O1 −0.14, O2 −0.17, O3 −0.18 μB. The magnetic atoms are taken to be those of Cr and Rh.", "The easy axis comes out as c. Spins at right angles to it, along a, cost 0.71 meV per magnetic atom more, so K = 2.65 MJ/m³, to within about 0.03 from the k-points and their smearing.", "Orbital moments within atomic spheres, in second variation, with the spins along c and then along a, and positive where parallel to the atom's spin: Cr −0.030 and −0.023; Rh 0.034 and 0.027; O1 0.007 and 0.002; O2 0.006 and 0.004; O3 0.007 and 0.004 μB.", "In the calculated order, spins are opposed in all of the Cr–Rh pairs at 2.95 Å and in all at 3.45 Å. The real crystal's pattern can be another.", "The remaining notes are on the crystal's structure and ground state.", "The ground state leaves out spin–orbit coupling, which is strong on Rh, and can change or remove the moments, and with them the order and any gap."]}, "run_times": {"this_property": ["r²SCAN single point with force-theorem magnetic anisotropy, 2 runs (18 atoms, 216 k-points, spin-polarised): 49 s and 2.0 min (1,728-point k-mesh for the non-self-consistent bands) on 16 vCPUs (AMD EPYC).", "pymatgen, Ewald sums of magnetic dipoles: 1 s on 4 vCPUs (AMD EPYC).", "Together these used 45 vCPU-minutes."]}}